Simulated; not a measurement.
{"formula": "BaCoAgP", "space_group": "P4/nmm", "property": "magnetic moments under pressure", "method": {"name": "r²SCAN, from cells of slightly less and more volume with the shape and atoms relaxed, at 0 K", "program": "dft", "known_error": "In our tests of r²SCAN on three strongly magnetic metals, the net moment's fall with pressure was within 12% of the measured one in two of them, but three times too small in YFe₂, and in 29 crystals whose d ln m/d ln V was 1 or more, another meta-GGA found no magnetic order in half, and typically differed by a factor of two in the rest."}, "notes": ["The remaining notes are on the crystal's structure and ground state.", "r²SCAN puts the magnetic metals Cr, Fe and Co too low in energy beside many of their compounds, so one that has been made can seem unstable, most of all where that element is among its competing phases.", "r²SCAN can give a metal moments that are too large, or that the real one lacks, and can choose the wrong order."], "caution": "The crystal's structure or ground state is in some doubt; see the notes after the results.", "structure": {"origin_choice": 2, "cell": {"a": 3.86, "c": 11.717}, "sites": [["Ba", "2c", 0.25, 0.25, 0.2447], ["Co", "2a", 0.75, 0.25, 0], ["Ag", "2b", 0.75, 0.25, 0.5], ["P", "2c", 0.25, 0.25, 0.9068]], "relaxed_in": "r²SCAN", "starting_structure": "a calculated one from the Alexandria database"}, "values": {"log_moment_slope_with_log_volume": 1.63, "hydrostatic_bulk_modulus_GPa": 56.3}, "ground_state": {"method": "r²SCAN", "program": "dft", "energy_above_hull_meV_per_atom": 67, "magnetic_order": "antiferromagnetic", "kind_of_order_is_decided_in_this_method": false}, "notes_on_the_results": {"notes": ["With 2% less and more volume (steps of 0.02 in ln V), and the shape and atoms relaxed, in the same magnetic order, the pressure changes by +1.19 and −1.06 GPa, which is a bulk modulus of 56.3 GPa. Each 1% of volume changes a by 0.27% and c by 0.45%.", "The integral of the spin density's size, which is 0.19 μB per atom, changes by −2.94% when squeezed and by +3.56% when stretched, so d ln m/d ln V is 1.63.", "The remaining notes are on the crystal's structure and ground state.", "The magnetic order is undecided, since the lowest states are too close to rank with confidence."]}, "run_times": {"this_property": ["r²SCAN relaxation in a fixed cell, 7 runs (16 atoms, 324 k-points, spin-polarised): from 19 s (1 step) to 58 s (3 steps) on 16 vCPUs, summing to 5.0 min."]}}